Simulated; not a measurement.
{"formula": "Li3RuO4", "space_group": "P2/c", "property": "magnetic ordering temperature, exchange couplings and magnons", "method": {"name": "r²SCAN linear response, with a classical Monte Carlo", "program": "The DFT code and UppASD 6.0.2"}, "notes": ["The spins are turned slightly, with all the electrons free to relax, and the energy is mapped on E = −Σ J e·e over pairs of unit vectors, so a positive J favours parallel spins.", "The magnons are from linear spin-wave theory without anisotropy.", "The Curie–Weiss temperature is much rougher than an ordering temperature, and can have the wrong sign where couplings compete.", "A coupling's neighbours are the number of such pairs that an atom of its first site has, on average.", "With the same couplings, quantum spins S would have mean-field and Curie–Weiss temperatures (S + 1)/S times as large as these classical ones.", "An element's sites are numbered as they come in the structure.", "The remaining notes are on the crystal's structure and ground state.", "r²SCAN can choose the wrong magnetic order, or give one to a crystal that really has none."], "caution": "Some of these results are doubtful; see the notes after them.", "values": {"neel_temperature_K": 43, "mean_field_temperature_K": 87, "curie_weiss_temperature_K": -160, "model_keeps_the_order": true, "magnon_bandwidth_meV": 18, "fastest_magnon_speed_km_per_s": 6.7, "slowest_magnon_speed_km_per_s": 4.1, "mean_spins_with_what_they_induce_μB": {"Ru": 2.9}, "chief_couplings": [{"pair": "Ru–Ru", "distance_Å": 3.05, "neighbours": 2, "spins": "opposed", "J_meV": -10.5}, {"pair": "Ru–Ru", "distance_Å": 4.88, "neighbours": 2, "spins": "opposed", "J_meV": -3.1}, {"pair": "Ru–Ru", "distance_Å": 5.08, "neighbours": 2, "spins": "parallel", "J_meV": -3.3}, {"pair": "Ru–Ru", "distance_Å": 5.08, "neighbours": 2, "spins": "opposed", "J_meV": -1.3}, {"pair": "Ru–Ru", "distance_Å": 5.12, "neighbours": 2, "spins": "parallel", "J_meV": -0.8}, {"pair": "Ru–Ru", "distance_Å": 5.81, "neighbours": 2, "spins": "opposed", "J_meV": -1.0}, {"pair": "Ru–Ru", "distance_Å": 6.38, "neighbours": 2, "spins": "parallel", "J_meV": -0.47}]}, "structure": {"cell": {"a": 5.085, "b": 5.857, "c": 5.077, "beta": 110.24}, "sites": [["Li", "2e", 0, 0.1051, 0.25], ["Li", "2e", 0, 0.6345, 0.25], ["Li", "2f", 0.5, 0.879, 0.25], ["Ru", "2f", 0.5, 0.3553, 0.25], ["O", "4g", 0.2574, 0.1377, 0.0198], ["O", "4g", 0.2748, 0.3893, 0.4939]], "relaxed_in": "r²SCAN", "starting_structure": "a measured one from the Crystallography Open Database"}, "measured": ["The measured magnetic order is antiferromagnetic, at 10 K, by neutron diffraction, on a powder (Manuel et al., Physical Review B, 2011).", "The measured Néel temperature is 40 K, by neutron diffraction, on a powder (Manuel et al., Physical Review B, 2011).", "The measured top of the magnon band is 8.5 meV, at 5 K, by inelastic neutron scattering, on a powder (Manuel et al., Physical Review B, 2011).", "A real order can be non-collinear, or repeat over a longer distance than any of the few arrangements that are calculated.", "A measured magnon band includes the anisotropy, and may be that of a non-collinear order."], "ground_state": {"method": "r²SCAN", "program": "dft", "energy_above_hull_meV_per_atom": 0, "magnetic_order": "antiferromagnetic"}, "notes_on_the_results": {"notes": ["In this calculation it is an insulator. The moment on O1 (0.27 μB) counts as induced, and not as a spin. Induced moments are by Hirshfeld's partitioning.", "All of one atom's couplings add up to: Ru +22.5 meV. In such a sum each counts as positive where it favours this order. The model fades them out between 7 and 14 Å, and each sum is of the faded ones, though the chief couplings are given whole. In the model, parallel spins lie 32 meV per spin above this order, with the structure held.", "In the model this order is stable against every small turn, so no spiral, canting or other order lies lower.", "Couplings that oppose this order cancel 30% of those that favour it. The Monte Carlo's figure is sensitive to errors in that share.", "The response is on a k-mesh of 75 points, with a smearing of 0.05 eV.", "Moments on 4d and 5d elements, here Ru, often shrink when they're turned far, which this model leaves out.", "The remaining notes are on the crystal's structure and ground state.", "Without a U, the gap in r²SCAN of a compound with moments on an open d shell can be several times too narrow.", "The ground state leaves out spin–orbit coupling, which is strong on Ru, and can change or remove the moments, and with them the order and any gap."]}, "run_times": {"this_property": ["r²SCAN single point (32 atoms, 60 k-points, spin-polarised, light settings): 9 s on 16 vCPUs (AMD EPYC).", "r²SCAN single point with exchange couplings (32 atoms, 75 k-points, spin-polarised): 3.3 min on 16 vCPUs (Intel Xeon).", "UppASD, classical Heisenberg Monte Carlo temperature scan with the model's ground state and spin waves (4 spins and 308 couplings per cell, supercells of some thousands of spins): 1.9 min on 2 vCPUs (AMD EPYC).", "Together these used 58 vCPU-minutes."]}}